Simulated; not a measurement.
{"formula": "V2Br3Cl", "space_group": "C2/m", "property": "Bader charges", "method": {"name": "r²SCAN+U+rVV10 (U = 1 eV on V), with Bader's analysis of the density", "program": "our DFT code", "known_error": "In our tests on over 100 crystals, our DFT code's and VASP's mean charges of an element differed by 0.01 e in the median, and by about 0.3 e at most, in perchlorates, where our DFT code's match a calculation with all the electrons."}, "notes": ["A Bader charge is not an oxidation state: in a salt it's usually smaller, and in an alloy it also counts how the atoms share the space.", "Our own script averages the atoms' charges, and gives any maximum of the density on a bond between two like atoms of a non-metal or metalloid to those atoms.", "The remaining notes are on the crystal's structure and ground state.", "A non-collinear magnetic order, of which none was calculated, may be lower.", "In our tests on five chlorides and bromides, the gap in r²SCAN with a U was up to 1.5 eV too narrow.", "r²SCAN+U+rVV10 can choose the wrong magnetic order, or give one to a crystal that really has none."], "structure": {"cell": {"a": 16.271, "b": 3.765, "c": 12.76, "beta": 130.21}, "sites": [["V", "4i", 0.2488, 0, 0.1264], ["V", "4i", 0.252, 0, 0.6277], ["Br", "4i", 0.1244, 0, 0.1906], ["Br", "4i", 0.3721, 0, 0.554], ["Br", "4i", 0.3718, 0, 0.0599], ["Cl", "4i", 0.1444, 0, 0.7053]], "relaxed_in": "r²SCAN+U+rVV10 (U = 1 eV on V)", "starting_structure": "a calculated one from the Alexandria database"}, "values": {"mean_charges_e": {"V": 1.37, "Br": -0.67, "Cl": -0.73}, "mean_basin_volumes_Å3": {"V": 11.8, "Br": 32.2, "Cl": 28.6}}, "ground_state": {"method": "r²SCAN+U+rVV10", "program": "our DFT code", "energy_above_hull_meV_per_atom": 6, "magnetic_order": "antiferromagnetic"}, "run_times": {"this_property": ["Our DFT code, r²SCAN+U+rVV10 single point with Bader charges (12 atoms, 135 k-points, spin-polarised): 46 s on 16 vCPUs (Intel Xeon)."]}}